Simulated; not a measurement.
{"property": "capture of carriers at a defect's level", "host": "wurtzite AlN", "formula": "AlN", "space_group": "P6_3mc", "defect": "Be on a site of Al next to Y on a site of Al", "symbol": "Be_Al–Y_Al", "level": "(0/-1)", "series": ["Capture at the levels of Be_Al–Y_Al in wurtzite AlN", "Capture at the (0/-1) level of Be_Al in wurtzite AlN, alone and with a neighbouring defect", "Capture at the (0/-1) level of Y_Al in wurtzite AlN, alone and with a neighbouring defect"], "method": "Every value is calculated by DFT, and not measured, in our plane-wave PAW DFT code. Each is under its method's name: the screened hybrid HSE06; DD-r²SCAN, which is r²SCAN with a share of 1/ε∞ = 0.236 of unscreened exact exchange; the middle-range hybrid HISS; or plain r²SCAN, whose gap is too narrow. The cell has 160 sites, on r²SCAN's lattice, with one mean-value k-point and smooth cutoffs centred on 480 eV (HSE06 and HISS) and 510 eV (DD-r²SCAN and r²SCAN). Each charge's start came from a search of many sites, shapes and spins in r²SCAN and HSE06, on an earlier build. HSE06 relaxed those starts. To find two states that a downhill path joins, one charge's structure is then given the other charge and relaxed. Each method relaxed both states at those spins, and followed each along the line through the minima, with closed shells kept unpolarised. Lower electronic states were searched for at both minima's structures, and not at the other points. The points take a looser SCF tolerance than the default, which moved a test's energy by under 0.2 meV. Where the carrier leaves its orbital on the defect, the difference of the two curves is extended as a straight line. Levels have Kumagai and Oba's correction (Phys. Rev. B 89, 195205), and count from that method's own band edges. The ions beyond the cell are added, as a second vibration that a point charge displaces, to the relaxation energies, Huang–Rhys factors, light, barriers and cross-sections. Cross-sections follow Alkauskas, Yan and Van de Walle (Phys. Rev. B 90, 075202), on each method's anharmonic curves. All take HSE06's electron–phonon coupling with the bands within 26 meV of the edge, uncorrected for the cell's charge, and a point charge's Sommerfeld factor at HSE06's harmonic mean mass. That analysis is by our own code. There is no spin–orbit coupling, dispersion term, vibrational entropy or narrowing of the gap by vibrations.", "lab_check": {"result": "This kind missed most of the marks that were set before it was compared with measurements. Only its levels passed. The figures are HSE06's, mostly for Si, Ge and GaN, and no gate oxide or silicon nitride was checked.", "levels": "Passed in HSE06 and DD-r²SCAN, and missed in the other two. 55 of 57 were found, and missed by 0.13 eV on average (10% of the gap), and by up to 0.67. DD-r²SCAN's missed by 0.13, HISS's by 0.18 and r²SCAN's by 0.28. Differences within a host missed by 0.14 eV, which is 90% of their mean size, though those over 0.2 eV had the right sign in 93% of pairs. The only three in oxides (Ga₂O₃ and ZnO) were all about 0.4 eV too shallow (34 to 71% of their depth). HSE06's gaps of GaN and AlN are 8% too narrow, and the other hybrids' 5 to 16% too wide. Oxides' gaps may be further off.", "relaxation_energies": "Missed. 20 were too large by 0.17 eV on average (53% of the measured mean), as an offset and not a factor, and the other hybrids' were larger still. In GaN about 0.07 eV of that comes from how the measured ones are defined. Changes within a host were good to 28%, and those over 0.1 eV had the right sign in 96% of pairs. Ten phonon energies were 37% too low, largely as they leave out the ions beyond the cell.", "light": "Missed. All 16 energies were too low, by 0.45 eV on average (17%; DD-r²SCAN's missed by 12% and HISS's by 11%) and by up to 1.3 in ZnO, though changes over 0.2 eV within a host all had the right sign. Ten widths in GaN were within 11% on average, but their order was unreliable.", "cross_sections": "Missed badly. 30 of 44 got a value. The 16 that release under three times their relaxation energy were off by a median factor of 10, and by up to 10⁵. The other 14 were off by a median factor of about 6,000, and by up to 10¹⁰ or more, nearly all too low, as were all 7 at attractive centres.", "barriers": "Missed. The cross-sections' own had a value for only 11, which missed by 0.02 eV on average, or as much as their size. Of the 16 classical barriers on the curves, 8 were under 0.1 eV, and the rest were 0.12 to 2.3 eV. So a high barrier or a small cross-section here doesn't show that the real capture is slow."}, "known_error": "A random sample, of 69 levels of 25 defects, was repeated in HSE06 in a cell about twice as large, at one k-point. In gaps over 2 eV the levels moved by 0.3% of the gap on average, the relaxation energies by 1.5% of their mean and the barriers by 5% of theirs. In narrower gaps those were 1.3%, 7% and 27%, the last mostly in a few cases. Cross-sections typically moved under twofold, but at worst by over 10⁵ (in Ge). By the later, fuller set of those repeats, about one in nine distances between the minima, and one in seven Huang–Rhys factors, moved by 10% or more. Searching 26 crossings in all coordinates changed their barriers by about 20% of their mean, and lowered 5 by over 0.1 eV. In a small cell, VASP's HSE06 repeated 172 sums of the two relaxation energies to 0.3% of their mean in the wider gaps, and to 0.5% in the narrower. In one more it ended in another electronic state, and was 55% higher. A barrier that rests on an extended curve is rough. Searching 61 defects again, with three times the random moves, found a lower state at 7 of their 183 stable charges (4%).", "definitions": "Q is the mass-weighted distance along the straight line from the higher charge's minimum (x = 0) to the lower's (x = 1). A charge's relaxation energy is its energy at the other's structure above its own minimum. Its phonon energy is from the cell's curvature along Q about that minimum, and its Huang–Rhys factor counts the phonons in its relaxation. A barrier on the curves is the least classical energy at which the two states meet, with the carrier at its band's edge. Tunnelling or a crossing off the line can make a real activation energy far lower, and a repulsive centre's field adds to it. Marcus's is (released − λ)²/4λ, for the mean relaxation energy λ, where the two are within twofold. A capture is inverted if it releases more than the final charge's relaxation energy. Light's energies are vertical ones, between the level and that band's edge. They're given where they lie in the gap and both charges keep the carrier on the defect, and don't show that it glows. A width is at half height, for a Gaussian. It takes one vibration along the line for all those in the cell, and so is narrower than they would give wherever soft and stiff ones both take part. A cross-section is for direct capture by many phonons alone, into one final structure, and is the coefficient over √(3kT/m), with the density-of-states mass. It leaves out capture through excited or hydrogen-like states, other vibrations, Auger capture and light, so a real one can be far larger. The carrier is taken to be in its band, though many oxides trap holes by themselves. A host's atom between the sites, with an empty site beside it, has sometimes just swung aside by about 1 Å, with its bonds whole. A small v is a vacancy.", "notes_with_values_in_HSE06_unless_they_name_another_method": ["Some of these results are doubtful; see the notes after them."], "band_gap_eV": {"HSE06": 5.59, "DD-r²SCAN": 6.65, "HISS": 6.62, "r²SCAN": 4.91}, "level_above_valence_band_eV": {"HSE06": 1.17, "DD-r²SCAN": 1.69, "HISS": 1.59, "r²SCAN": 0.74}, "distance_between_the_minima_u½Å": {"HSE06": 1.6, "DD-r²SCAN": 1.57, "HISS": 1.55, "r²SCAN": 1.56}, "longest_move_of_an_atom_Å": {"HSE06": 0.16, "DD-r²SCAN": 0.15, "HISS": 0.15, "r²SCAN": 0.15}, "part_of_each_relaxation_energy_from_ions_beyond_the_cell_eV": 0.2, "states": [{"charge": 0, "net_spin_μB": 1, "structure_in_HSE06": "One Y lies on a 4-fold site of Al, with 5 N at 2.13 to 2.87 Å. One Be lies on a 4-fold site of Al, with 4 N at 1.79 to 1.83 Å. Those two atoms are 3.05 Å apart.", "relaxation_energy_eV": {"HSE06": 0.76, "DD-r²SCAN": 0.84, "HISS": 0.9, "r²SCAN": 0.58}, "phonon_energy_meV": {"HSE06": 44, "DD-r²SCAN": 47, "HISS": 49, "r²SCAN": 40}, "Huang_Rhys_factor": {"HSE06": 15.0, "DD-r²SCAN": 15.0, "HISS": 16.0, "r²SCAN": 11.0}}, {"charge": -1, "net_spin_μB": 0, "structure_in_HSE06": "One Y lies on a 4-fold site of Al, with 5 N at 2.13 to 2.93 Å. One Be lies on a 4-fold site of Al, with 4 N at 1.76 to 1.90 Å. Those two atoms are 3.09 Å apart.", "relaxation_energy_eV": {"HSE06": 0.84, "DD-r²SCAN": 0.88, "HISS": 0.92, "r²SCAN": 0.75}, "phonon_energy_meV": {"HSE06": 46, "DD-r²SCAN": 49, "HISS": 51, "r²SCAN": 44}, "Huang_Rhys_factor": {"HSE06": 16.0, "DD-r²SCAN": 16.0, "HISS": 16.0, "r²SCAN": 14.0}}], "electron_capture": {"reaction": "Be_Al–Y_Al(0) + e⁻ → Be_Al–Y_Al(-1)", "centre": "neutral", "energy_released_eV": {"HSE06": 4.42, "DD-r²SCAN": 4.95, "HISS": 5.03, "r²SCAN": 4.17}, "barrier_on_the_curves_eV": {"HSE06": "over 2.5", "DD-r²SCAN": "over 2.5", "HISS": "over 2.5", "r²SCAN": "over 2.5"}, "Marcus's_barrier_eV": {"HSE06": "over 2.5", "DD-r²SCAN": "over 2.5", "HISS": "over 2.5", "r²SCAN": "over 2.5"}, "emitted_light_eV": {"HSE06": 3.58, "DD-r²SCAN": 4.07, "HISS": 4.1, "r²SCAN": 3.42}, "its_width_at_0_K_eV": {"HSE06": 0.54, "DD-r²SCAN": 0.55, "HISS": 0.57, "r²SCAN": 0.52}, "absorbed_light_that_frees_the_carrier_eV": {"HSE06": 5.18, "DD-r²SCAN": 5.79, "HISS": 5.92, "r²SCAN": 4.75}, "doubts_on_the_cross_section": "In HSE06 the capture releases over three times its relaxation energy, where one vibration gives far too little, and other routes usually take over.", "direct_multiphonon_cross_section_at_300_K_cm²": {"HSE06": "under 1e-24", "DD-r²SCAN": "under 1e-24", "HISS": "under 1e-24", "r²SCAN": "under 1e-24"}, "in_HSE06": {"coupling_eV_per_u½Å": 0.021, "coupling_taken_at": "Be_Al–Y_Al(-1)", "Sommerfeld_factor_at_300_K": 1.0}}, "hole_capture": {"reaction": "Be_Al–Y_Al(-1) + h⁺ → Be_Al–Y_Al(0)", "centre": "attractive", "energy_released_eV": {"HSE06": 1.17, "DD-r²SCAN": 1.69, "HISS": 1.59, "r²SCAN": 0.74}, "barrier_rests_on_an_extended_curve_in": "HSE06, DD-r²SCAN and r²SCAN", "barrier_on_the_curves_eV": {"HSE06": 0.07, "r²SCAN": 0.02}, "Marcus's_barrier_eV": {"HSE06": 0.04, "DD-r²SCAN": 0.2, "HISS": 0.13, "r²SCAN": 0.0}, "emitted_light_eV": {"HSE06": 0.42, "DD-r²SCAN": 0.85, "HISS": 0.69, "r²SCAN": 0.15}, "its_width_at_0_K_eV": {"DD-r²SCAN": 0.52, "HISS": 0.55}, "absorbed_light_that_frees_the_carrier_eV": {"HSE06": 2.01, "DD-r²SCAN": 2.58, "HISS": 2.51, "r²SCAN": 1.49}, "doubts_on_the_cross_section": "A value over 2.7e-14 cm² passes what s-wave scattering allows at 300 K, so it only shows that the capture is very fast.", "direct_multiphonon_cross_section_at_300_K_cm²": {"HSE06": 4.8e-14, "DD-r²SCAN": 1.9e-15, "HISS": 8.8e-15, "r²SCAN": 1.5e-13}, "its_range_among_the_hybrids_in_decades": 1.4, "in_HSE06": {"coupling_eV_per_u½Å": 0.038, "coupling_taken_at": "Be_Al–Y_Al(0)", "Sommerfeld_factor_at_300_K": 16.0, "coefficient_at_300_K_cm³_per_s": 4.5e-07, "cross_section_cm²": {"150 K": 8e-14, "450 K": 3.9e-14}, "its_activation_energy_near_300_K_eV": -0.01}}, "agreement_between_methods": {"the_level_lies": {"in the gap's lower half": "HSE06, DD-r²SCAN, HISS and r²SCAN"}, "the_lower_barrier_on_the_curves_is": {"the hole's": "HSE06, DD-r²SCAN, HISS and r²SCAN"}, "the_electron's_capture_is": {"inverted": "HSE06, DD-r²SCAN, HISS and r²SCAN"}, "the_hole's_capture_is": {"inverted": "HSE06, DD-r²SCAN, HISS and r²SCAN"}, "range_of_λ_among_the_hybrids_as_percent_of_its_mean": 13}, "atoms_in_HSE06": {"orbital_that_takes_the_carrier": "By Löwdin's projections at x = 0.5 and one k-point, which can make like atoms differ, it has 56% on N4 (mostly p), 13% on N2 (mostly p) and 10% on Y1 (mostly d), and 2% on the half of the atoms that is furthest from the defect.", "columns": "atom | place at x = 0, in Å from the defect's middle | move to x = 1, in Å | moments at x = 0 and 1, in μB | Bader charges likewise", "nearest_atoms": ["Y1 | 0.79 -1.30 -0.09 | 0.02 -0.09 0.04 | 0.09 0.00 | 2.01 1.99", "Be1 | -0.79 1.30 0.09 | 0.12 0.02 -0.07 | 0.01 0.00 | 1.71 1.72", "N1 | -0.68 1.21 1.87 | 0.01 0.01 0.01 | 0.00 0.00 | -2.48 -2.47", "N2 | -0.68 2.97 -0.56 | -0.03 0.04 0.02 | 0.14 0.00 | -2.35 -2.48", "N3 | -2.18 0.33 -0.54 | -0.01 0.00 -0.01 | 0.00 0.00 | -2.47 -2.46", "N4 | 0.79 0.81 -0.69 | 0.03 -0.15 0.04 | 0.59 0.00 | -1.80 -2.33", "N5 | -0.89 -2.50 -0.64 | -0.04 -0.01 -0.03 | 0.01 0.00 | -2.33 -2.36", "N6 | 2.56 -2.45 -0.62 | 0.05 -0.03 -0.02 | 0.00 0.00 | -2.35 -2.37", "N7 | 0.86 -1.47 2.10 | 0.00 0.00 0.06 | 0.00 0.00 | -2.36 -2.37", "N8 | 0.85 -1.44 -2.95 | 0.00 -0.02 -0.02 | 0.01 0.00 | -2.47 -2.48", "Al1 | 0.85 0.44 -2.60 | 0.00 -0.01 0.12 | 0.02 0.00 | 2.48 2.48", "Al2 | 2.47 1.35 0.04 | -0.07 -0.04 -0.03 | 0.02 0.00 | 2.47 2.48"]}, "curves_in_HSE06": {"columns": "x | Q in u½Å | the cell's energy in eV above its own minimum, of Be_Al–Y_Al(0) | of Be_Al–Y_Al(-1). Brackets mark a point that the curve leaves out, as one charge's electrons are changing their state there or before it, and a dash one that wasn't obtained.", "points": ["-2.16 | -3.45 | 2.587 | 5.833", "-1.56 | -2.50 | 1.391 | 3.953", "-1.02 | -1.63 | 0.596 | 2.496", "-0.49 | -0.79 | 0.140 | 1.391", "0.00 | 0.00 | 0.000 | 0.636", "0.25 | 0.40 | 0.036 | 0.361", "0.50 | 0.80 | 0.144 | 0.162", "0.75 | 1.20 | 0.321 | 0.041", "1.00 | 1.60 | 0.557 | 0.000", "1.47 | 2.35 | (1.047) | 0.143", "1.95 | 3.13 | – | 0.603", "2.45 | 3.92 | – | 1.402", "2.96 | 4.75 | – | 2.601"]}, "host_crystal": {"primitive_cell_Å": ["3.1071 0.0000 0.0000", "-1.5536 2.6908 0.0000", "0.0000 0.0000 4.9789"], "supercell_matrix": [[-4, 0, 0], [1, -2, 2], [2, 5, 0]], "nearest_image_Å": 12.4, "means_over_directions_in_r²SCAN": {"optical_permittivity": 4.24, "static_permittivity": 8.23, "mean_longitudinal_optical_phonon_meV": 113}, "masses_of_one_band_and_valley_in_HSE06": {"electron": {"density_of_states": 0.3, "harmonic_mean": 0.3}, "hole": {"density_of_states": 1.6, "harmonic_mean": 0.64}}}, "notes_on_the_results": {"notes_with_values_in_HSE06_unless_they_name_another_method": ["This Be_Al–Y_Al(-1) lies 0.06 eV above the lowest that was found at that charge. The level between the two charges' lowest states is at 1.12 eV from the valence band's edge."]}, "run_times": ["HSE06 relaxation and search for lower electronic states in our DFT code, 3 runs (160 atoms): 16 to 22 s each on one H100.", "HSE06 in our DFT code: both charges' relaxations, the points of both curves, and the searches for lower electronic states (160 atoms): 167 s on one H100.", "HSE06 relaxation of the perfect supercell, and band edges in the primitive cell, in our DFT code (160 atoms): 16 s on one H200.", "HSE06 electron–phonon couplings with the band edges in our DFT code (160 atoms): 87 s on one H100.", "DD-r²SCAN in our DFT code: both charges' relaxations, the points of both curves, and the searches for lower electronic states (160 atoms): 140 s on one H100.", "DD-r²SCAN relaxation of the perfect supercell, and band edges in the primitive cell, in our DFT code (160 atoms): 17 s on one H200.", "HISS in our DFT code: both charges' relaxations, the points of both curves, and the searches for lower electronic states (160 atoms): 165 s on one H100.", "HISS relaxation of the perfect supercell, and band edges in the primitive cell, in our DFT code (160 atoms): 34 s on one H200.", "r²SCAN in our DFT code: both charges' relaxations, the points of both curves, and the searches for lower electronic states (160 atoms): 501 s on 32 vCPUs (AMD EPYC 9755).", "r²SCAN relaxation of the perfect supercell, and band edges in the primitive cell, in our DFT code (160 atoms): 12 s on one H200."]}